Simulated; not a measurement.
{"formula": "TiV6Mo2", "space_group": "C2/m", "property": "plasma frequency and Fermi velocity", "method": {"name": "r²SCAN", "program": "The DFT code and BoltzTraP2 26.3.1", "known_error": "In our tests on 28 metals, its plasma frequencies missed the measured ones by 13% in the median and were mostly too high, most of all in the magnets Fe and FeSn, at 1.7 and 2.6 times the measured."}, "notes": ["BoltzTraP2 interpolated the bands from 9843 irreducible k-points. The sums over the Fermi surface are at 300 K, without spin–orbit coupling. The plasma frequency is Drude's, unscreened. All electrons are taken to have one mean free path λ, which isn't calculated. Correlations that make electrons heavier are left out.", "These are the figures of the magnetic order that is given, and can change much with that order."], "caution": "Some of these results are doubtful; see the notes after them.", "structure": {"cell": {"a": 9.647, "b": 3.048, "c": 9.185, "beta": 108.82}, "sites": [["Ti", "2a", 0, 0, 0], ["V", "4i", 0.0072, 0, 0.3376], ["V", "4i", 0.3264, 0, 0.1189], ["V", "4i", 0.3363, 0, 0.4416], ["Mo", "4i", 0.329, 0, 0.7693]], "relaxed_in": "r²SCAN", "starting_structure": "a calculated one from the Alexandria database"}, "values": {"plasma_frequency_eV": 4.05, "rms_fermi_velocity_1e5_m_per_s": 2.72, "resistivity_times_mean_free_path_1e-16_ohm_m2": 8.76, "lowest_plasma_frequency_eV": 2.86, "highest_plasma_frequency_eV": 5.57, "resistivity_times_mean_free_path_along_best_axis_1e-16_ohm_m2": 4.78, "resistivity_times_mean_free_path_along_worst_axis_1e-16_ohm_m2": 16.7}, "ground_state": {"method": "r²SCAN", "program": "dft", "energy_above_hull_meV_per_atom": 26, "magnetic_order": "antiferromagnetic", "kind_of_order_is_decided_in_this_method": false}, "notes_on_the_results": {"notes": ["The plasma frequency is 5.57 eV along b, 3.17 at 16° from [101] and 2.86 at 13° from [10−1], with a root mean square of 4.05. On their own k-mesh, these sums have 1.21 states per eV and atom at the Fermi level.", "The resistivity times λ is 4.78 × 10⁻¹⁶ Ω m² along b, 13.6 at 17° from [101] and 16.7 at 14° from [10−1], with a harmonic mean of 8.76.", "These figures aren't quite converged: between the two densest k-meshes that were used, the lowest, the middle and the highest plasma frequency differ by 0.17, 0.16 and 0.04 eV, and their root mean square by 2%.", "The remaining notes are on the crystal's structure and ground state.", "The magnetic order is undecided, since the lowest states are too close to rank with confidence. DFT often gives a metal weak moments that the real one lacks, so this one's may not be real.", "In its magnetic order, a distortion strains the crystal by up to 0.3%, which is averaged out in the structure that is given."]}, "run_times": {"this_property": ["r²SCAN single point with band energies, 44 runs (18 atoms, 400 k-points, spin-polarised): from 96 s (bands at 394 k-points) to 3.0 min (bands at 393 k-points) on 16 vCPUs, summing to 1.7 h.", "BoltzTraP2, band interpolation and Boltzmann transport, 3 runs (18 atoms): from 7 s (36 bands, 158 irreducible k-points) to 11 s (38 bands, 1,136 irreducible k-points) on 4 vCPUs (AMD EPYC), summing to 27 s.", "BoltzTraP2, band interpolation and Boltzmann transport, 2 runs (18 atoms, 38 bands): 39 s (3,382 irreducible k-points) and 5.0 min (9,843 irreducible k-points) on 32 vCPUs (Intel Xeon).", "Together these used 31 vCPU-hours."]}}